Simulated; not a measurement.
{"material": "amorphous Hf₇₆Sc₁₄Ta₁₀ oxide", "nominal_atomic_percent": {"Hf": 25.5, "O": 66.44, "Sc": 4.7, "Ta": 3.36}, "how_its_cells_were_made": "The learned potential PET-MAD-S 1.6 cooled 6 melts of about 100 atoms (starting temperature 4100 to 4500 K) at 89 to 98 K/ps, with its pressure corrected to DFT's, to 45% of their starting temperature, and then to 300 K in a few ps. VASP, in r²SCAN+rVV10 without spin, then relaxed each glass's atoms and volume at 0 K. Springs kept the hot anions from pairing. So fast a quench leaves more disorder than a real glass has, and the composition may really crystallise or unmix.", "cells": 6, "density": {"method": "The volume that VASP's r²SCAN+rVV10 gave after the learned potential's quench.", "known_error": "It was 4% from the measured density (root mean square) in 45 oxide glasses and dense films.", "g_per_cm3": 8.66}, "thermal_conductivity": {"method": "Calculated by the harmonic theory of Allen and Feldman, in r²SCAN+rVV10 without spin, by our plane-wave PAW DFT code. That relaxed each cell's atoms again at its volume, to 0.003 eV/Å, and found its force constants by perturbation theory, at 500 eV and Γ. They were interpolated to 4×4×4 wavevectors, with the long-ranged forces of the Born charges. A mode's diffusivity sums its couplings to the others by the heat flux, and we gave that sum's delta function a Gaussian's standard deviation of 1.1 to 1.2 meV, which is four spacings of the lower half of the modes. The modes have Bose–Einstein statistics, and the structure is frozen at every temperature. Anharmonicity, the long free paths of sound waves, any electrons' heat and a film's interfaces are left out.", "known_error": "It usually reads low, and it failed its check on films. For about 55 bulk oxide glasses at room temperature, it gave a median 0.8 of the measured value, and 0.65 to 1.1 for eight in ten. About a quarter of those were measured as diffusivities, which we multiplied by our own heat capacities. For 19 oxide and nitride films the median was 0.8 too, but that range was 0.5 to 1.6, and it predicted the changes between one laboratory's films no better than assuming none. In–Zn and In–Ga–Zn oxides read 0.45 to 0.75, and no oxide of Hf or Zr could be checked. Other temperatures are nearly unchecked, and the cold values can be much lower still, as Si₃N₄'s was at 100 K.", "numerical_tests": "In tests on three to fourteen oxide cells each, other k-points, a higher cutoff or HSE06 moved the value at 300 K by under 2%. Twice the atoms moved Al₂O₃'s by 2%, and SiO₂'s by −1 ± 8%. VASP's force constants, with our own sum, agreed within 3% in two cells.", "at_300_k_w_per_m_k": 0.866, "its_standard_error_over_the_cells": 0.02, "by_cell_at_300_k_w_per_m_k": {"1": 0.89, "2": 0.917, "3": 0.888, "4": 0.781, "5": 0.851, "6": 0.866}, "thermal_diffusivity_at_300_k_mm2_per_s": 0.341, "by_temperature_w_per_m_k": {"100 K": 0.42, "150 K": 0.584, "200 K": 0.708, "250 K": 0.8, "300 K": 0.866, "400 K": 0.948, "500 K": 0.995, "600 K": 1.02}}, "minimum_thermal_conductivity": {"method": "Cahill and Pohl's formula, for comparison, with the speeds of sound from Voigt's averages of VASP's r²SCAN+rVV10 elastic constants. For those a learned potential proposed how the ions follow a strain.", "known_error": "For about 75 oxides and nitrides, the value at 300 K was a median 1.0 times the measured one, and 0.7 to 1.6 for eight in ten. Such cells' Young's moduli average about a fifth under the measured ones, so the speeds are probably a tenth low.", "longitudinal_and_transverse_speeds_km_per_s": [4.88, 2.57], "at_300_k_w_per_m_k": 0.94, "at_high_temperature_w_per_m_k": 1.0}, "thermodynamics": {"method": "Our harmonic sums over the same r²SCAN+rVV10 modes of our DFT code, at constant volume.", "known_error": "They weren't checked against measurements. They leave out anharmonicity, expansion, the glass transition and the configurational entropy.", "heat_capacity_j_per_g_k": {"100 K": 0.122, "150 K": 0.183, "200 K": 0.231, "250 K": 0.266, "300 K": 0.293, "400 K": 0.326, "500 K": 0.346, "600 K": 0.357}, "vibrational_entropy_at_300_k_j_per_k_and_mole_of_atoms": 20.0, "zero_point_energy_mev_per_atom": 68.1}, "vibrations": {"method": "Our sums over the same harmonic r²SCAN+rVV10 modes and Allen–Feldman diffusivities of our DFT code, with the cells pooled. A participation ratio is 1 where all atoms share a mode's energy equally.", "known_error": "They weren't checked against measurements. In four cells of various glasses, VASP's wavenumbers agreed within about 5 cm⁻¹ (root mean square). So small a cell describes the lowest band poorly, and overstates a localised mode's participation ratio.", "columns": ["per cent of the modes", "their mean diffusivity in mm²/s", "per cent of the conductivity at 300 K", "their mean participation ratio at Γ", "per cent of the infrared intensity at Γ, by the Born charges of every cell"], "by_wavenumber_per_cm": {"0 to 50": [1.7, 0.82, 5.5, 0.2, 0.1], "50 to 100": [7.9, 0.486, 14.7, 0.24, 0.7], "100 to 150": [10.1, 0.395, 15.0, 0.26, 1.5], "150 to 200": [8.8, 0.337, 10.9, 0.33, 2.8], "200 to 250": [8.2, 0.284, 8.2, 0.37, 6.3], "250 to 300": [7.3, 0.281, 6.9, 0.36, 11.1], "300 to 350": [6.8, 0.295, 6.4, 0.36, 14.2], "350 to 400": [6.9, 0.308, 6.3, 0.36, 14.3], "400 to 450": [7.2, 0.306, 6.1, 0.35, 13.0], "450 to 500": [6.7, 0.301, 5.2, 0.32, 10.6], "500 to 550": [6.1, 0.295, 4.2, 0.3, 8.4], "550 to 600": [5.4, 0.294, 3.4, 0.29, 5.5], "600 to 650": [4.8, 0.311, 2.9, 0.28, 4.2], "650 to 700": [3.5, 0.312, 1.9, 0.28, 2.4], "700 to 750": [3.2, 0.276, 1.3, 0.25, 1.9], "750 to 800": [2.7, 0.212, 0.8, 0.18, 1.2], "800 to 850": [1.9, 0.097, 0.2, 0.11, 0.9], "850 to 900": [0.5, 0.051, 0.0, 0.04, 0.6], "900 to 950": [0.1, 0.016, 0.0, 0.03, 0.1], "950 to 1000": [0.1, 0.041, 0.0, 0.02, 0.1]}}, "dielectric_response": {"method": "Perturbation theory in r²SCAN+rVV10 by our DFT code, on a shifted 2×2×2 mesh, with the ions' part from the harmonic modes at Γ. One soft mode can dominate that part in a cell, so these are medians over every cell.", "known_error": "These weren't themselves checked against measurements. In 356 oxide cells both constants were a median 2% above those of a method in VASP, whose static constant erred by about 25% against measured oxides. That one was 1.6 to 1.8 times too high for five of nine films with much La or Zr, and only 0.4 to 0.6 of the four highest measured constants, those of Nb₂O₅, SrTa₂O₆, LaLuO₃ and a bismuth borate.", "electronic_dielectric_constant": 4.42, "static_dielectric_constant": 20.8, "mean_born_charges_e": {"Hf": 5.05, "O": -2.51, "Sc": 3.92, "Ta": 5.82}}, "run_times": ["r²SCAN+rVV10 relaxation, perturbation theory with a field and Allen–Feldman sums in our DFT code, 6 runs (98 to 101 atoms): 768 to 1,036 s each on 16 vCPUs (AMD EPYC)."]}